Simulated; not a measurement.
{"formula": "RbPbCoCl5", "space_group": "C2/c", "property": "refractive index and optical absorption", "method": {"name": "r²SCAN+U+rVV10 by independent particles, moved to HSE06's gap, without excitons, local fields, phonons or spin–orbit coupling", "program": "dft", "known_error": "We have no test on magnets, and in our tests on 54 other crystals with direct gaps over 1.2 eV, it missed the refractive index measured below the gap by 3% on average."}, "notes": ["In a magnet one shift for all transitions is crude, and those within an ion's own shell, which colour many such crystals, are missing. If p, d or f levels of Pb form a band edge, spin–orbit coupling mixes them, which can brighten a weak or forbidden transition, though not one that parity forbids, and can shrink the spread between polarisations.", "Spin–orbit coupling, which is left out, narrows the band gap by an estimated 0.15 eV, and may move the onsets by as much.", "The onsets share the error of HSE06's gap. In our tests on 44 magnetic insulators of 3d metals, HSE06 missed the measured gap, mostly an edge of absorption, by 0.7 eV on average, and was usually too wide.", "Coordinates of k are in the reciprocal axes of the conventional cell.", "The remaining notes are on the crystal's structure and ground state.", "In our tests on five chlorides and bromides, the gap in r²SCAN with a U was up to 1.5 eV too narrow.", "With spin–orbit coupling a gap in r²SCAN+U+rVV10 is usually too narrow, so it needn't be nearer the real one than the gap without.", "r²SCAN+U+rVV10 can choose the wrong magnetic order, or give one to a crystal that really has none."], "values": {"refractive_index_at_long_wavelengths": 1.77, "electronic_permittivity": 3.13, "refractive_index_at_589_nm": 1.81, "refractive_index_at_589_nm_by_polarisation": {"nearly perpendicular to the bc plane": 1.79, "at 5° from c": 1.82, "along b": 1.82}, "birefringence_at_long_wavelengths": 0.032, "birefringence_at_589_nm": 0.034, "abbe_number": 26, "onset_of_direct_absorption_at_1_per_μm_eV": 4.08, "onset_above_band_gap_eV": 0.08, "onset_of_direct_absorption_at_10_per_μm_eV": 5.43, "direct_absorption_at_589_nm_per_μm": 0, "efficiency_of_an_ideal_solar_cell_0.5_μm_thick_by_direct_absorption_percent": 0.0}, "structure": {"cell": {"a": 9.009, "b": 12.363, "c": 9.739, "beta": 113.53}, "sites": [["Rb", "4e", 0, 0.3589, 0.25], ["Pb", "4a", 0, 0, 0], ["Co", "4e", 0, 0.6858, 0.25], ["Cl", "4e", 0, 0.1057, 0.25], ["Cl", "8f", 0.124, 0.211, 0.6333], ["Cl", "8f", 0.1703, 0.4216, 0.9403]], "relaxed_in": "r²SCAN+U+rVV10 (U = 2.3 eV on Co)", "starting_structure": "a calculated one from the Alexandria database"}, "ground_state": {"method": "r²SCAN+U+rVV10", "program": "dft", "energy_above_hull_meV_per_atom": 69, "magnetic_order": "antiferromagnetic"}, "notes_on_the_results": {"notes": ["Every transition is moved up by 0.88 eV, which makes the least direct gap 4.01 eV, as in HSE06. That is also its band gap.", "The transition across r²SCAN+U+rVV10's least direct gap, at the zone-boundary point k = (0, 1, 0), is weak: its Kane energy 2|p|²/m is 0.01 eV, as a mean over polarisations. The first transition at that point whose mean Kane energy is 1 eV or more lies 1.55 eV higher.", "Some polarisation reaches 1 per μm at 4.07 eV, and at 4.16 eV all of them do, a spread of 0.09 eV. The first polarisation lies nearly perpendicular to the bc plane and the last at 6° from c, 88° apart.", "Up to 11 eV, the mean ε₂, smoothed by 0.1 eV, has peaks of 0.64 at 4.4 eV, 3.5 at 6.0 eV, 4.1 at 7.1 eV and 2.7 at 7.9 eV."]}, "run_times": {"this_property": ["HSE06 single point with band energies (16 atoms, 18 k-points, bands at 4 k-points, spin-polarised): 50 s on 16 vCPUs (Intel Xeon).", "r²SCAN+U+rVV10 single point with independent-particle optics (16 atoms, 84 k-points, 172 bands, k·p interpolation between the k-points, spin-polarised): 5.0 min on 16 vCPUs (Intel Xeon).", "r²SCAN+U+rVV10 single point with independent-particle optics (16 atoms, 84 k-points, 1 k-point for the optics, 46 empty bands, spin-polarised): 3.2 min on 16 vCPUs (Intel Xeon).", "Together these used 2.4 vCPU-hours."]}}